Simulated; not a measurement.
{"formula": "Ta13Nb3", "space_group": "Amm2", "property": "electric field gradients and quadrupole couplings", "method": {"name": "r²SCAN", "program": "dft", "known_error": "In our tests on 74 crystals, 83 quadrupole couplings of various elements lay typically 10% from the measured ones, and within 25% four times in five, though small ones can be far off."}, "notes": ["Spin–orbit coupling is left out, which can move the gradients at and beside Ta. In our tests it moved some heavy elements' by next to nothing, and Bi's in Bi₂Se₃ by over half."], "caution": "Some of these results are doubtful; see the notes after them.", "values": {"sites": null}, "structure": {"cell": {"a": 6.585, "b": 9.359, "c": 9.361}, "sites": [["Ta", "2a", 0, 0, 0], ["Ta", "2a", 0, 0, 0.4986], ["Ta", "2b", 0.5, 0, 0.0001], ["Ta", "4c", 0.2503, 0, 0.7489], ["Ta", "4d", 0, 0.2493, 0.2494], ["Ta", "4e", 0.5, 0.2493, 0.2493], ["Ta", "8f", 0.2504, 0.2497, 0.4993], ["Nb", "2b", 0.5, 0, 0.4984], ["Nb", "4c", 0.2504, 0, 0.2498]], "relaxed_in": "r²SCAN", "starting_structure": "a calculated one from the Alexandria database"}, "ground_state": {"method": "r²SCAN", "program": "dft", "energy_above_hull_meV_per_atom": 10, "magnetic_order": "none"}, "notes_on_the_results": {"notes": ["The gradients are for atoms at rest. Vzz is the tensor's principal value of largest size, in 10²¹ V/m², and η its asymmetry. C_Q is the size of eQVzz/h, for ⁹³Nb, which has spin 9/2 and Q = −320 mb (Stone, IAEA, INDC(NDS)-0833, 2021). A site's number counts its element's sites in the structure's order. None is given as a value, since a gradient at Nb didn't settle.", "The gradient at Nb1 didn't settle, since its Vzz of about +0.66 changes by 0.18 on a coarser mesh of k-points.", "The gradient at Nb2 didn't settle, since its Vzz of about +0.90 changes by 0.35 on a coarser mesh of k-points.", "Vzz at other sites: Ta1 +1.52, Ta2 −2.28, Ta3 +1.89, Ta4 +1.41, Ta5 +1.62 (with η = 0.88, so of unsure sign), Ta6 +2.33, Ta7 +2.07. Vzz at Ta2, Ta4 and Ta6 is unsure, since it changes much with the k-points.", "At another element's site that isn't called unsure, a coarser mesh of k-points may change the gradient by up to a quarter, or by 0.04 × 10²¹ V/m² where it is small."]}, "run_times": {"this_property": ["r²SCAN single point with electric field gradients, 2 runs (16 atoms): 19 s (320 k-points) and 41 s (640 k-points) on 16 vCPUs (AMD EPYC)."]}}